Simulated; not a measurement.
{"formula": "Pt4Au2Si7", "space_group": "C2/m", "property": "Mössbauer parameters", "of": {"nucleus": "197Au"}, "method": {"name": "r²SCAN", "program": "dft", "known_error": "Those of linear gold(I) were 11 to 38% too small, and those of square-planar gold(III) up to 1.9 mm/s off, most of all where the measured one is near zero."}, "notes": ["Spin–orbit coupling is left out, which can move the gradients at and beside Pt and Au. In our tests it moved some heavy elements' by next to nothing, and Bi's in Bi₂Se₃ by over half.", "Where the asymmetry is near 1, the signs and Vzz's axis say little."], "structure": {"cell": {"a": 13.431, "b": 3.979, "c": 8.566, "beta": 110.4}, "sites": [["Pt", "4i", 0.1575, 0, 0.5951], ["Pt", "4i", 0.4892, 0, 0.8235], ["Au", "4i", 0.3002, 0, 0.9224], ["Si", "2a", 0, 0, 0], ["Si", "4i", 0.0067, 0, 0.3387], ["Si", "4i", 0.3338, 0, 0.5702], ["Si", "4i", 0.3374, 0, 0.2259]], "relaxed_in": "r²SCAN", "starting_structure": "a guess, made by putting other elements into another crystal's structure, and relaxing or resizing it with learned potentials"}, "values": {"sites": {"Au": {"isomer_shift_mm_per_s": null, "quadrupole_splitting_mm_per_s": 1.51, "Vzz_1e21_V_per_m2": 12.7, "asymmetry": 0.88, "Vzz_axis": "along b"}}}, "ground_state": {"method": "r²SCAN", "program": "dft", "energy_above_hull_meV_per_atom": 30, "magnetic_order": "none"}, "notes_on_the_results": {"notes": ["The parameters are for atoms at rest. Velocities are for the γ ray of 77.3 keV. The splitting has the sign of eQVzz, for the ground level's tabulated quadrupole moment Q of +547 mb (Stone, IAEA, INDC(NDS)-0833, 2021).", "At Au the isomer shift comes out as +0.54 mm/s.", "By Löwdin's projections in the DFT code, Au's d orbitals hold 9.63 electrons, and dxy + dx²−y² − (dxz + dyz)/2 − dz² is −0.04, with z along the axis of Vzz. These counts move charge from anions to cations, so they compare only between sites with like neighbours, and to about 0.03 electron. A positive imbalance makes Vzz more positive, but uneven p orbitals, which aren't counted, often outweigh it.", "The isomer shift is against a source in Pt, from the density at the nucleus by a straight line that is fitted to the measured shifts of 12 sites. It misses those by nearly a fifth of their range, so the shift isn't given as a value."]}, "run_times": {"this_property": ["r²SCAN single point with electric field gradients (13 atoms, 972 k-points): 1.7 min on 4 vCPUs (Intel Xeon).", "r²SCAN single point with electric field gradients on a coarser k-mesh as a check (13 atoms, 441 k-points): 1.7 min on 4 vCPUs (Intel Xeon).", "r²SCAN single point (13 atoms, 441 k-points): 18 s on 16 vCPUs (AMD EPYC).", "Together these used 18 vCPU-minutes."]}}